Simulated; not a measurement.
{"material": "amorphous Mg₃₆Al₃₅Hf₂₉ oxide", "nominal_atomic_percent": {"Al": 14.2, "Hf": 11.76, "Mg": 14.6, "O": 59.43}, "how_its_cells_were_made": "The learned potential PET-MAD-S 1.6 cooled 6 melts of about 99 atoms (starting temperature 4000 to 4400 K) at 88 to 97 K/ps, with its pressure corrected to DFT's, to 45% of their starting temperature, and then to 300 K in a few ps. VASP, in r²SCAN+rVV10 without spin, then relaxed each glass's atoms and volume at 0 K. Springs kept the hot anions from pairing. So fast a quench leaves more disorder than a real glass has, and the composition may really crystallise or unmix.", "cell": "Number 3 of 6. One cell's values scatter about the glass's.", "atoms_in_the_cell": {"Al": 14, "Hf": 11, "Mg": 15, "O": 58}, "structure": {"method": "A learned potential's quench, last relaxed in r²SCAN+rVV10 by our DFT code.", "cubic_cell_side_angstrom": 10.345, "positions_angstrom": {"Al": [[5.32, 7.51, 6.01], [4.83, 5.46, 1.15], [9.73, 1.16, 1.16], [1.17, 9.35, 5.86], [2.02, 0.24, 10.13], [8.02, 5.61, 5.53], [8.49, 6.38, 8.34], [5.87, 7.41, 10.01], [2.61, 7.45, 1.23], [1.01, 5.92, 9.39], [4.07, 10.32, 2.11], [7.25, 2.76, 4.85], [6.98, 0.41, 2.95], [8.89, 8.89, 1.73]], "Hf": [[8.02, 8.98, 5.92], [4.24, 2.41, 10.0], [2.78, 5.14, 6.31], [4.66, 9.89, 7.96], [1.73, 4.04, 1.66], [6.97, 3.25, 1.44], [9.56, 9.52, 8.76], [0.22, 6.86, 3.79], [2.35, 2.16, 4.96], [7.83, 2.08, 8.11], [5.32, 5.05, 8.42]], "Mg": [[4.34, 10.15, 4.97], [5.84, 8.08, 2.65], [5.23, 5.15, 4.36], [9.65, 3.71, 9.94], [4.49, 2.75, 3.06], [8.94, 6.2, 1.21], [3.12, 7.52, 3.82], [9.42, 0.92, 5.07], [5.03, 2.49, 6.9], [1.57, 3.02, 8.34], [2.43, 7.96, 8.32], [6.63, 0.09, 0.11], [9.92, 3.89, 6.3], [1.42, 9.89, 3.08], [9.73, 3.88, 3.24]], "O": [[10.13, 8.43, 5.12], [9.98, 10.18, 2.3], [7.15, 7.11, 5.65], [9.03, 2.75, 4.78], [5.4, 9.95, 3.35], [0.99, 9.18, 7.6], [3.39, 3.02, 1.4], [6.48, 3.67, 7.82], [5.41, 4.42, 2.52], [2.58, 9.11, 4.79], [7.98, 10.19, 4.31], [7.99, 1.41, 1.65], [5.12, 1.08, 1.05], [6.84, 6.4, 8.89], [2.49, 1.75, 9.41], [6.89, 4.45, 4.95], [3.96, 8.14, 7.08], [9.57, 5.76, 9.62], [5.42, 4.08, 0.03], [6.82, 1.82, 6.24], [8.72, 5.24, 7.07], [4.41, 6.39, 9.82], [8.08, 0.45, 9.26], [9.13, 8.35, 0.07], [3.73, 3.73, 8.12], [5.97, 9.27, 6.25], [5.84, 9.01, 9.38], [9.76, 2.83, 8.06], [8.72, 7.99, 7.69], [1.34, 4.29, 9.93], [4.77, 5.79, 6.54], [2.05, 6.17, 4.82], [1.67, 7.35, 10.11], [1.53, 3.5, 6.4], [4.95, 7.15, 4.27], [9.56, 5.34, 4.69], [3.13, 5.78, 1.74], [0.05, 2.77, 1.3], [3.14, 9.59, 9.21], [3.93, 3.63, 5.04], [7.19, 9.37, 1.75], [6.43, 2.15, 3.39], [3.99, 8.45, 1.83], [6.18, 6.71, 1.26], [8.28, 4.49, 1.97], [0.96, 0.67, 5.11], [3.78, 0.98, 6.46], [7.83, 3.03, 9.96], [2.42, 0.12, 1.46], [5.47, 1.34, 8.7], [8.95, 7.46, 2.72], [1.55, 7.9, 2.61], [0.26, 0.4, 10.08], [0.36, 5.46, 2.2], [1.43, 3.23, 3.55], [8.94, 0.17, 6.89], [3.45, 1.15, 3.6], [1.73, 6.05, 7.77]]}}, "density": {"method": "The volume that VASP's r²SCAN+rVV10 gave after the learned potential's quench.", "known_error": "It was 4% from the measured density (root mean square) in 45 oxide glasses and dense films.", "g_per_cm3": 5.45}, "thermal_conductivity": {"method": "Calculated by the harmonic theory of Allen and Feldman, in r²SCAN+rVV10 without spin, by our plane-wave PAW DFT code. That relaxed the cell's atoms again at its volume, to 0.003 eV/Å, and found its force constants by perturbation theory, at 500 eV and Γ. They were interpolated to 4×4×4 wavevectors, with the long-ranged forces of the Born charges. A mode's diffusivity sums its couplings to the others by the heat flux, and we gave that sum's delta function a Gaussian's standard deviation of 1.3 meV, which is four spacings of the lower half of the modes. The modes have Bose–Einstein statistics, and the structure is frozen at every temperature. Anharmonicity, the long free paths of sound waves, any electrons' heat and a film's interfaces are left out.", "known_error": "It usually reads low, and it failed its check on films. For about 55 bulk oxide glasses at room temperature, it gave a median 0.8 of the measured value, and 0.65 to 1.1 for eight in ten. About a quarter of those were measured as diffusivities, which we multiplied by our own heat capacities. For 19 oxide and nitride films the median was 0.8 too, but that range was 0.5 to 1.6, and it predicted the changes between one laboratory's films no better than assuming none. In–Zn and In–Ga–Zn oxides read 0.45 to 0.75, and no oxide of Hf or Zr could be checked. Other temperatures are nearly unchecked, and the cold values can be much lower still, as Si₃N₄'s was at 100 K.", "cautions": ["Some of these results are doubtful; see the notes after them."], "at_300_k_w_per_m_k": 1.03, "along_x_y_and_z_at_300_k_w_per_m_k": [1.02, 1.03, 1.04], "by_temperature_w_per_m_k": {"100 K": 0.414, "150 K": 0.642, "200 K": 0.816, "250 K": 0.942, "300 K": 1.03, "400 K": 1.15, "500 K": 1.21, "600 K": 1.25}, "notes_on_the_results": {"cautions": ["In this cell, the Bragg reflections are near or over our limit for a glass, so there may be some crystalline order."]}}, "dielectric_response": {"method": "Perturbation theory in r²SCAN+rVV10 by our DFT code, on a shifted 2×2×2 mesh, with the ions' part from the harmonic modes at Γ. One soft mode can dominate that part in a cell.", "known_error": "These weren't themselves checked against measurements. In 356 oxide cells both constants were a median 2% above those of a method in VASP, whose static constant erred by about 25% against measured oxides. That one was 1.6 to 1.8 times too high for five of nine films with much La or Zr, and only 0.4 to 0.6 of the four highest measured constants, those of Nb₂O₅, SrTa₂O₆, LaLuO₃ and a bismuth borate.", "electronic_dielectric_constant": 3.38, "static_dielectric_constant": 13.9, "mean_born_charges_e": {"Al": 2.81, "Hf": 4.71, "Mg": 2.07, "O": -2.11}}, "run_times": ["r²SCAN+rVV10 relaxation, perturbation theory with a field and Allen–Feldman sums in our DFT code (98 atoms): 428 s on 16 vCPUs (AMD EPYC)."]}